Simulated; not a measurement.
{"formula": "Hf2GaC", "space_group": "R3m", "property": "Bader charges", "method": {"name": "r²SCAN, with Bader's analysis of the density", "program": "our DFT code", "known_error": "In our tests on over 100 crystals, our DFT code's and VASP's mean charges of an element differed by 0.01 e in the median, and by about 0.3 e at most, in perchlorates, where our DFT code's match a calculation with all the electrons."}, "notes": ["Sites are numbered by element in the order of the structure's list, and are given only where an element's atoms differ by 0.05 e or more.", "A Bader charge is not an oxidation state: in a salt it's usually smaller, and in an alloy it also counts how the atoms share the space.", "Our own script averages the atoms' charges, and gives any maximum of the density on a bond between two like atoms of a non-metal or metalloid to those atoms.", "Electrons between the atoms, as in an electride, count as an atom's unless the density has a maximum there.", "The values leave out spin–orbit coupling."], "caution": "The crystal's structure or ground state is in some doubt; see the notes after the results.", "values": {"mean_charges_e": {"Hf": 1.63, "Ga": -1.01, "C": -2.25}, "charges_of_unlike_sites_e": {"Hf1": 1.69, "Hf2": 1.57}, "mean_basin_volumes_Å3": {"Hf": 13.9, "Ga": 23.5, "C": 13.6}}, "structure": {"cell": {"a": 3.265, "c": 21.13}, "sites": [["Hf", "3a", 0, 0, 0], ["Hf", "3a", 0, 0, 0.2152], ["Ga", "3a", 0, 0, 0.4411], ["C", "3a", 0, 0, 0.6093]], "relaxed_in": "r²SCAN", "starting_structure": "a calculated one from the Alexandria database"}, "ground_state": {"method": "r²SCAN", "program": "our DFT code", "energy_above_hull_meV_per_atom": 58, "magnetic_order": "none"}, "notes_on_the_results": {"notes": ["The remaining notes are on the crystal's structure and ground state.", "Another structure of this formula, one built by analogy with a form of Hf₂InC, in space group P6_3/mmc, lies 38 meV per atom below the crystal."]}, "run_times": {"this_property": ["Our DFT code, r²SCAN single point with Bader charges (4 atoms, 3,200 k-points): 35 s on 4 vCPUs (AMD EPYC)."]}}